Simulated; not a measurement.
{"formula": "Zn0.756Sn0.244S", "space_group": "F-43m", "property": "random alloy", "of": {"alloy": "Zn1-xSnxS", "x": 0.244}, "method": {"name": "r²SCAN on a special quasirandom cell of 90 atoms, at 0 K and without the entropy of mixing; the gap is HSE06's without spin–orbit coupling, self-consistent on one k-point, plus what a dense mesh adds in the end members, and with degenerate band edges averaged", "program": "The DFT code, and icet 4.0 for the arrangement", "known_error": "In our tests on 14 alloys of tetrahedral semiconductors, the gap (with spin–orbit coupling, where that was calculated) was on average 0.2 eV narrower than the measured one (mostly at low temperature)."}, "notes": ["The distances are means over each shared site's 4 nearest atoms in the structure that is given, and leave out any bond that the cell has formed since."], "caution": "Some of these results are doubtful; see the notes after them.", "values": {"band_gap_eV": 1.65, "band_gap_with_spin_orbit_eV": null, "gap_type": null, "bowing_at_this_x_eV": null, "end_members_gaps_in_this_structure_eV": {"ZnS": 3.38, "SnS": 0.47}, "mixing_energy_meV_per_atom": 23.1, "interaction_parameter_eV_per_shared_site": 0.25, "formation_energy_eV_per_atom": -0.741, "density_g_per_cm3": 4.26, "volume_Å3_per_atom": 21.55, "volume_above_vegards_law_percent": -4.6, "mean_lengths_of_the_given_structures_bonds_Å": {"Zn–S": 2.36, "Sn–S": 2.77}}, "structure": {"cell": {"a": 5.567}, "sites": [[{"Zn": 0.756, "Sn": 0.244}, "4a", 0, 0, 0], ["S", "4c", 0.25, 0.25, 0.25]], "relaxed_in": "r²SCAN", "starting_structure": "one between the relaxed ZnS and SnS, both begun in the structure of ZnS, which is a measured one from the Crystallography Open Database"}, "ground_state": {"method": "r²SCAN", "program": "dft", "energy_above_hull_meV_per_atom": 120}, "notes_on_the_results": {"notes": ["The cell didn't keep the structure that is given, since its atoms moved up to 1.7 Å from their sites, so its values are those of a distorted form.", "The valence top has only 3% of its weight at Γ and the conduction bottom has only 19% of its weight at Γ, unlike an end member's, so the gap counts as neither direct nor indirect. It may be narrower in a larger cell.", "The gap with spin–orbit coupling has no value, since the valence top's levels lie 0.31 eV apart in this cell, and the coupling moves them differently. Taken as it stands, the coupling's change of −0.08 eV would give 1.57 eV.", "The bowing has no value, since a band edge is unlike the end members'. Taken as they stand, the gaps would give 11.75 eV.", "That figure is of the gap at Γ, which is 3.38 eV in ZnS and 5.19 in SnS.", "By a learned potential, SnS would distort in this structure and gain 254 meV per atom. Its energy and volume leave that out, while the alloy's cell was free to distort, so the mixing energy may be too low, and the departure from Vegard's law may be the distortion's.", "Among measured and predicted phases the hull is of ZnS (F-43m) and SnS (Pnma), and lies 97 meV per atom below the end members in this structure, from which the mixing energy is taken.", "The structure is the supercell's average, in ZnS's symmetry, and the atoms lie up to 1.70 Å from its sites. A learned potential took the relaxation's first steps, and DFT finished it.", "The formation energy is relative to grey Sn, hcp Zn and orthorhombic S₈."]}, "run_times": {"this_property": ["r²SCAN single point, 3 runs (2 atoms): from 5 s (6×6×6 k-mesh, spin-polarised) to 6 s (360 k-points) on 4 vCPUs, summing to 16 s.", "r²SCAN relaxation (2 atoms, 6×6×6 k-mesh, 4 steps): 4 s on 4 vCPUs (Intel Xeon).", "r²SCAN single point with band energies, 3 runs (2 atoms): from 4 s (6×6×6 k-mesh, bands at 2 k-points) to 5 s (6×6×6 k-mesh, bands at 68 k-points) on 4 vCPUs, summing to 13 s.", "The learned potential PET-MAD, first guess at the structure, which DFT may not use (2 atoms): 8 s on 4 vCPUs (AMD EPYC).", "r²SCAN single point, 6 runs (2 atoms): from 5 s (5×5×5 k-mesh, spin-polarised) to 11 s (360 k-points) on 4 vCPUs, summing to 37 s.", "r²SCAN relaxation, 3 runs (2 atoms): from 5 s (5×5×5 k-mesh, 2 steps) to 7 s (9×9×9 k-mesh, 5 steps) on 4 vCPUs (AMD EPYC), summing to 18 s.", "r²SCAN relaxation (90 atoms, 2×2×2 k-mesh, 9 steps): 2.4 min on 16 vCPUs (AMD EPYC).", "r²SCAN single point with band energies, 3 runs (2 atoms): from 4 s (7×7×7 k-mesh, bands at 6 k-points) to 6 s (45 k-points, bands at 3 k-points) on 4 vCPUs (Intel Xeon), summing to 15 s.", "r²SCAN single point with band energies (90 atoms, 1 k-point, bands at 4 k-points): 22 s on 16 vCPUs (AMD EPYC).", "The learned potential PET-MAD, relaxations of the shaken end members, with the choice of their supercell (90 atoms): 3.4 min on 4 vCPUs (AMD EPYC).", "HSE06 single point with band energies, 2 runs (2 atoms, bands at 3 k-points): 6 s (6×6×6 k-mesh) and 8 s (45 k-points) on 16 vCPUs (AMD EPYC).", "HSE06 single point with band energies, 2 runs (2 atoms, bands at 3 k-points): 5 s (6×6×6 k-mesh) and 7 s (45 k-points) on 16 vCPUs (AMD EPYC).", "icet and the learned potential PET-MAD, search for a special quasirandom structure, and its relaxation to start DFT from (90 atoms): 2.1 min on 4 vCPUs (AMD EPYC).", "r²SCAN+SOC single point with band energies (2 atoms, 45 k-points, bands at 3 k-points): 5 s on 4 vCPUs (AMD EPYC).", "r²SCAN+SOC single point with band energies (2 atoms, 45 k-points, bands at 3 k-points): 9 s on 4 vCPUs (Intel Xeon).", "r²SCAN+SOC single point with band energies (90 atoms, 1 k-point, bands at 1 k-point): 48 s on 16 vCPUs (AMD EPYC).", "HSE06 single point with unfolded bands (90 atoms, 1 k-point, bands at 2 k-points): 22 min on 16 vCPUs (AMD EPYC).", "Together these used 7.5 vCPU-hours.", "Its runs, timed or not, include those on its pure end members."]}}